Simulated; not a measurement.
{"material": "amorphous Hf₆₈La₃₂ oxynitride with 49% N", "family": "amorphous high-κ oxides", "design": {"base": "Hf", "second": "La", "second_percent": 32, "third": null, "third_percent": 0, "fourth": null, "fourth_percent": 0, "nitrogen": 49}, "nominal_atomic_percent": {"Hf": 27.44, "La": 12.91, "N": 29.23, "O": 30.42}, "method": "One cell of this glass, which learned potentials quenched from the melt and DFT then relaxed. One cell's values scatter about the glass's. Springs kept the hot anions from pairing. So fast a quench leaves more disorder than a real glass has, and the composition may really crystallise or unmix. VASP then calculated the cells in r²SCAN+rVV10 at one k-point, without spin. A cell counts as relaxed if no force is over 0.15 eV/Å. A learned potential proposes how the ions follow a strain or a field, and directions in which it slides are pinned. That can leave one cell's modulus a fifth too high. The moduli are Voigt's averages, an upper bound. Neighbours are counted within 1.32 times the cation's usual distance to its three nearest anions, and their means are over the cations. The mean bond length averages each kind of bond's median. The formation energy is from the elements' crystals and molecules, whose runs had their own cutoff and k-meshes, with no correction. The electrons' responses are plain r²SCAN's. The spectrum is of independent electrons on a finer mesh, with the empty bands raised by HSE06's shift. Tauc's line is fitted where α is 30,000 to 200,000 per cm, and no gap is given where it ends well below the cells' lowest transitions. The index is at 633 nm, from ε∞ in a finite field, with that spectrum's dispersion.", "check_against_measurements": {"summary": "Against measurements on dense films and bulk glasses of oxides and oxynitrides, this method's mean error, and its root-mean-square error in a change, were: density 1% low and 5% (45 cases); Young's modulus 18% low and 21% (29 cases); index 1% high and 3% (34 cases); dielectric constant κ 3% low and 37% (76 cases); Tauc gap 13% low and 23% (31 cases, and 1 with no value). Over amorphous materials of all sorts, they were 1% high and 2% for 50 bond lengths, and 1% high and 13% for 53 coordination numbers. No formation energy or thermal conductivity was compared.", "properties": {"density": {"bar": "met", "least_change_taken_as_resolved": "12%"}, "Young's modulus": {"bar": "missed, with an error in a change of 21% (23% among films), against a bar of 11% and 64% for predicting no change", "least_change_taken_as_resolved": "26%"}, "refractive index": {"bar": "missed, with an error in a change of 4.1% among films, against a bar of 3.5% and 19% for predicting no change", "least_change_taken_as_resolved": "7%"}, "dielectric constant κ": {"bar": "missed, with an error in a change of 37% (45% among films), against a bar of 15% and 90% for predicting no change", "least_change_taken_as_resolved": "57%"}, "Tauc gap": {"bar": "missed, with an error in a change of 23%, against a bar of 9% and 39% for predicting no change", "least_change_taken_as_resolved": "26%"}, "mean bond length": {"bar": "missed, with an error in a change of 2.7% among films, against a bar of 2% and 22% for predicting no change", "least_change_taken_as_resolved": "4%"}, "mean coordination number": {"bar": "missed, with an error in a change of 13% (15% among films), against a bar of 10% and 69% for predicting no change", "least_change_taken_as_resolved": "17%"}}}, "known_limit": "In the comparison with measurements, five of nine films with much La or Zr had a calculated κ of 1.6 to 1.8 times the measured one, though two of LaLuO₃ had a third too little. So a rise in κ that comes from adding either may not be real.", "atoms_in_the_cell": {"Hf": 27, "La": 12, "N": 28, "O": 30}, "density_g_per_cm3": 8.368, "youngs_modulus_gpa": 116.883, "mean_coordination": 5.744, "mean_bond_length_angstrom": 2.252, "formation_energy_ev_per_atom": -2.714, "static_dielectric_constant": 22.871, "refractive_index": 2.37, "tauc_gap_ev": 3.41, "bulk_modulus_gpa": 104.793, "shear_modulus_gpa": 44.472, "electronic_dielectric_constant": 5.28, "hse06_gap_between_levels_at_gamma_ev": 3.162, "failures": [], "structure_from_the_learned_potential": {"cubic_cell_side_angstrom": 11.344, "positions_angstrom": {"Hf": [[0.512, 7.294, 5.195], [1.339, 3.518, 1.31], [7.171, 2.918, 5.448], [8.963, 4.921, 3.97], [0.64, 4.072, 5.133], [2.282, 10.726, 1.082], [2.909, 6.315, 3.131], [3.094, 1.888, 10.403], [0.595, 7.0, 8.394], [8.549, 7.24, 1.775], [1.994, 1.263, 3.827], [6.936, 10.587, 4.855], [3.916, 3.841, 4.947], [0.86, 10.244, 6.102], [1.552, 4.244, 9.02], [0.158, 9.329, 2.966], [1.995, 10.041, 9.285], [3.108, 6.596, 6.663], [6.118, 1.071, 10.339], [8.391, 10.591, 1.362], [8.233, 0.995, 7.643], [3.488, 9.546, 4.366], [9.881, 5.03, 11.118], [10.698, 8.755, 11.324], [0.551, 1.737, 7.228], [8.098, 10.26, 9.63], [7.457, 6.791, 10.202]], "La": [[6.126, 6.568, 4.91], [5.246, 9.072, 1.019], [5.737, 4.246, 8.368], [9.16, 8.613, 6.784], [5.544, 8.95, 7.839], [4.163, 0.899, 7.076], [9.811, 1.541, 3.709], [6.51, 4.421, 1.63], [10.389, 1.344, 10.687], [5.231, 1.044, 2.287], [9.561, 4.433, 7.69], [2.32, 6.994, 0.014]], "N": [[0.481, 3.902, 7.153], [10.764, 9.051, 5.019], [1.032, 9.02, 1.144], [1.558, 8.113, 6.81], [9.485, 7.102, 11.222], [2.465, 6.006, 8.54], [5.27, 2.758, 5.992], [10.879, 3.343, 0.489], [6.904, 10.515, 2.866], [1.709, 5.476, 1.835], [6.852, 10.52, 11.249], [0.947, 11.119, 7.882], [11.227, 5.308, 9.538], [4.786, 2.203, 9.222], [2.47, 3.744, 10.875], [8.157, 4.881, 9.972], [2.475, 11.015, 5.195], [2.194, 5.531, 5.164], [9.649, 9.019, 2.021], [1.85, 8.167, 3.844], [9.684, 10.4, 10.886], [4.689, 5.155, 3.535], [6.786, 7.07, 0.802], [7.608, 3.379, 3.454], [6.539, 11.183, 8.295], [3.718, 10.448, 2.55], [7.96, 0.928, 5.505], [0.708, 8.459, 9.723]], "O": [[7.633, 2.982, 7.5], [0.683, 2.833, 3.393], [7.864, 8.385, 8.908], [10.134, 1.945, 8.146], [1.661, 0.254, 10.58], [8.163, 1.214, 9.805], [2.181, 2.565, 5.569], [7.115, 8.804, 5.813], [4.347, 0.552, 0.096], [7.775, 5.002, 5.749], [9.26, 0.964, 1.566], [3.758, 2.264, 3.585], [3.238, 9.372, 11.014], [3.822, 7.365, 1.694], [0.072, 0.823, 5.431], [2.073, 2.186, 8.591], [9.274, 10.604, 7.872], [8.973, 5.216, 1.834], [10.464, 6.714, 6.976], [2.221, 1.55, 1.517], [8.114, 6.773, 3.739], [10.877, 5.698, 4.317], [6.27, 2.392, 0.59], [5.075, 10.691, 5.366], [5.799, 6.653, 9.005], [4.322, 7.996, 5.706], [9.922, 3.446, 5.14], [4.696, 5.322, 6.476], [3.699, 10.149, 8.259], [0.72, 11.219, 2.812]]}}, "structure_relaxed_by_dft": {"cubic_cell_side_angstrom": 11.345, "positions_angstrom": {"Hf": [[0.507, 7.301, 5.175], [1.362, 3.539, 1.311], [7.159, 2.926, 5.454], [8.971, 4.936, 3.977], [0.633, 4.076, 5.136], [2.291, 10.738, 1.077], [2.907, 6.329, 3.131], [3.093, 1.907, 10.44], [0.554, 7.032, 8.395], [8.562, 7.235, 1.775], [1.988, 1.26, 3.82], [6.929, 10.594, 4.847], [3.892, 3.844, 4.984], [0.822, 10.27, 6.125], [1.502, 4.27, 9.09], [0.159, 9.357, 2.95], [2.008, 10.036, 9.285], [3.088, 6.609, 6.692], [6.112, 1.017, 10.336], [8.409, 10.589, 1.348], [8.255, 0.992, 7.629], [3.475, 9.547, 4.377], [9.876, 5.032, 11.115], [10.726, 8.746, 11.326], [0.569, 1.776, 7.246], [8.141, 10.237, 9.609], [7.451, 6.792, 10.203]], "La": [[6.11, 6.55, 4.94], [5.24, 9.099, 1.011], [5.726, 4.207, 8.37], [9.132, 8.61, 6.718], [5.56, 8.923, 7.847], [4.126, 0.863, 7.054], [9.795, 1.547, 3.717], [6.51, 4.414, 1.645], [10.431, 1.32, 10.648], [5.208, 1.063, 2.296], [9.555, 4.443, 7.676], [2.374, 6.985, 11.33]], "N": [[0.487, 3.923, 7.168], [10.765, 9.055, 4.995], [1.062, 9.013, 1.155], [1.537, 8.133, 6.816], [9.486, 7.1, 11.233], [2.42, 6.026, 8.572], [5.26, 2.783, 6.042], [10.96, 3.339, 0.381], [6.915, 10.549, 2.851], [1.679, 5.509, 1.838], [6.871, 10.475, 11.215], [1.018, 11.162, 7.892], [11.176, 5.351, 9.514], [4.757, 2.136, 9.203], [2.545, 3.797, 10.909], [8.143, 4.877, 9.983], [2.434, 11.009, 5.184], [2.188, 5.539, 5.177], [9.652, 9.026, 2.024], [1.856, 8.163, 3.83], [9.708, 10.391, 10.88], [4.689, 5.124, 3.564], [6.797, 7.082, 0.807], [7.635, 3.375, 3.459], [6.566, 11.141, 8.256], [3.718, 10.446, 2.56], [7.952, 0.942, 5.487], [0.717, 8.474, 9.74]], "O": [[7.635, 2.967, 7.498], [0.693, 2.849, 3.389], [7.888, 8.354, 8.881], [10.133, 1.954, 8.146], [1.678, 0.243, 10.592], [8.165, 1.157, 9.791], [2.158, 2.552, 5.592], [7.066, 8.794, 5.778], [4.354, 0.509, 0.1], [7.772, 5.0, 5.758], [9.301, 0.952, 1.567], [3.765, 2.246, 3.644], [3.247, 9.357, 11.006], [3.87, 7.328, 1.699], [0.05, 0.824, 5.459], [1.975, 2.217, 8.711], [9.314, 10.591, 7.833], [9.021, 5.21, 1.854], [10.428, 6.734, 6.965], [2.28, 1.577, 1.515], [8.074, 6.756, 3.731], [10.875, 5.7, 4.328], [6.26, 2.374, 0.562], [5.058, 10.729, 5.298], [5.773, 6.656, 9.05], [4.305, 8.001, 5.702], [9.927, 3.46, 5.156], [4.677, 5.336, 6.512], [3.713, 10.107, 8.241], [0.73, 11.249, 2.768]]}}, "run_times": ["melt and quench on the learned potential PET-MAD-S 1.6 (with VASP's single points, to correct its pressure), 6 runs (97 to 99 atoms): 5,363 to 14,465 s each on 4 vCPUs (AMD EPYC, Intel Xeon).", "r²SCAN+rVV10 relaxation in VASP, 6 runs (97 to 99 atoms): 1,068 to 3,052 s each on 16 vCPUs (AMD EPYC, Intel Xeon).", "r²SCAN response to a field in VASP, 4 runs (97 to 99 atoms): 1,915 to 5,425 s each on 16 vCPUs (AMD EPYC, Intel Xeon).", "r²SCAN+rVV10 force constants in VASP, 4 runs (97 to 99 atoms): 941 to 6,915 s each on 16 vCPUs (AMD EPYC, Intel Xeon).", "r²SCAN+rVV10 elastic constants in VASP, 6 runs (97 to 99 atoms): 1,472 to 3,441 s each on 16 vCPUs (AMD EPYC, Intel Xeon).", "HSE06 levels in VASP, 4 runs (97 to 99 atoms): 484 to 951 s each on 16 vCPUs (AMD EPYC).", "r²SCAN optical spectrum in VASP, 4 runs (97 to 99 atoms): 1,220 to 1,842 s each on 16 vCPUs (AMD EPYC, Intel Xeon)."]}